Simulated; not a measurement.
{"series": "the passivants of one O vacancy (at O215, a vacancy of O) in a stack of SiO₂ on 4H-SiC(11-20), by the passivant", "what_changes": "the passivant", "about": "These values are gathered from the members' own records, and the series may have further members that aren't given here. A pair of members is compared in the methods that have both. The methods disagree on it if two put it in opposite orders, each by more than any stated margin, and it's otherwise too close to tell if one is within that margin. Signs are counted likewise. A percentage is null where the mean size is within the margin. Agreement between methods doesn't show that they're right.", "quantities": [{"quantity": "the binding energy against the free atoms or radicals, in eV, with the Fermi level at mid-gap in 4H-SiC", "methods_and_checks": ["Plane-wave PAW DFT, with waves that fade out about a cutoff of 510 eV and end at 561, the one k-point (¼, ¼, ¼) and 0.01 eV of Gaussian smearing. The meta-GGA r²SCAN and the screened hybrid HSE06 each relaxed all the atoms, at a fixed lattice. The learned potential PET-MAD proposed the forms. Each defect is in its lowest held charge, and a group such as OH is whole unless a note says otherwise. A layer's band edges are calculated apart, in the same functional on a k-mesh, and lined up by the potential at its inner atoms. They are the bulk material's, and lack a thin layer's confinement, though a monolayer's are those of the lone sheet. A crystal's have r²SCAN's shift from spin–orbit coupling, which nothing else has, and a glass's lie in the tails of its bands. Against 10 measured activation energies of H₂'s reaction with dangling bonds and of the H's loss, with zero-point terms, HSE06 was 0.35 eV off on average (16% of their size). That missed our marks, but beat predicting no change between like cases. The others' mean misses were: HISS 0.36 eV (17%), r²SCAN 0.39 eV (18%). At the Si and Ge of a channel, its barriers counted from H₂ in the gas were on average 0.33 eV too low (21%), and its energies to free an H atom 0.48 eV too high (18%). Some of the measured barriers count from H₂ dissolved in the oxide, which could move that first error by 0.1 eV (6%) either way. Those are all in Si, SiGe, SiC or SiO₂, and no other material's, passivant's or step's energy was checked. r²SCAN's anharmonic X–H stretches were on average 2.6% from 12 measured ones, some of them on free surfaces. That failed our check, as it did no better between like cases than predicting no change. Against 10 measured levels of dangling bonds at Si and SiC under SiO₂, HSE06 was 0.58 eV off on average (28% of the gap). That failed our check, as it did no better between like cases than predicting no change. On Si its +1/0 levels were on average 0.31 eV too low (28%), and its 0/−1 levels 0.13 eV too high (12%). On SiC those of a C adatom over a second-layer C, which may not be the measured centre, were 2.01 eV too high (62%). On the hollow site, which was tried afterwards, its +1/0 level was 0.43 eV too low (13%), and its 0/−1 level 0.92 eV too high (28%). Against 46 measured levels of main-group defects in bulk crystals, placed in the middle of such stacks' channels, HSE06 gave a value for 43, and was 0.13 eV off on average (7% of the gap). That missed our marks, but beat predicting no change between like cases. Against 24 measured levels of transition metals placed likewise, HSE06 was 0.18 eV off on average (13% of the gap). That passed our check. Against 9 measured levels in insulators, which are less surely assigned, HSE06 gave a value for 7, and was 0.54 eV off on average (8% of the insulator's calculated gap), mostly too low. That missed our marks, but beat predicting no change between like cases. Against 36 measured valence offsets at insulators, HSE06 was 0.73 eV off on average (36% of their size), mostly too low. That missed our marks, but beat predicting no change between like cases. HSE06's isotropic hyperfine couplings were a median of 22% from 9 measured ones. That missed our marks, but beat predicting no change between like cases."], "members": [{"member": "2 F", "note": "With the passivant: In HSE06 these atoms have left their sites in the clean stack, by up to 1.9 Å: in charge +1, Si181. The energies and levels of such a charge include that rearrangement. With the passivant: In HSE06's charge +1 the defect's rebonding has left C150 short of a bond, about 3 Å away and 0.9 Å into the 4H-SiC from interface 1, 4H-SiC(11-20) under SiO₂. In charge +1 an unpaired electron is centred there. A carrier on such an atom counts as staying at the defect, but the place given and the model of the images don't follow it there. ", "HSE06": 8.95, "HISS": 9.24, "r²SCAN": 9.45}, {"member": "2 H", "note": "In HSE06's charge +4 the passivant has left the vacancy's neighbours, and bonds only to O236 and O197. That charge's energies and levels are those of the open vacancy with the passivant beside it. In HSE06's charge +1 the passivant has left the defect's own atoms, and bonds to C156 and O206. In HSE06's charge 0 the passivant has left the defect's own atoms, and bonds to C156 and O206. With the passivant: In r²SCAN charge +2 lies 3.44 eV lower, by its relaxation alone, once the defect has moved to a site nearby, which isn't counted here. With the passivant: In HSE06's charge +1 a neighbouring O has moved into the vacant site and left its own, which makes another defect. So a level between such a charge and another joins two different defects.", "HSE06": 5.81, "HISS": 5.89, "r²SCAN": 6.0}, {"member": "F", "note": "At mid-gap HSE06 has the charge 0 when bare, and +1 with the passivant.", "HSE06": 4.61, "HISS": 4.89, "r²SCAN": 4.7}, {"member": "H", "note": "At mid-gap HSE06 has the charge 0 when bare, and +1 with the passivant. In HSE06's charge +3 the passivant has left the vacancy's neighbours, and bonds only to O197. That charge's energies and levels are those of the open vacancy with the passivant beside it. In HSE06's charge +2 the passivant has left the vacancy's neighbours, and bonds only to O197. That charge's energies and levels are those of the open vacancy with the passivant beside it. In HSE06's charge +1 the passivant has left the vacancy's neighbours, and bonds only to O206. That charge's energies and levels are those of the open vacancy with the passivant beside it. In HSE06's charge 0 the passivant has left the vacancy's neighbours, and bonds only to O206. That charge's energies and levels are those of the open vacancy with the passivant beside it. In HSE06's charge −1 the passivant has left the vacancy's neighbours, and bonds only to O206. That charge's energies and levels are those of the open vacancy with the passivant beside it. With the passivant: In charge +1 the atoms ended in different forms in HSE06 and r²SCAN, so part of their difference is one of structure. With the passivant: In HSE06's charge 0 and −1 one of the interface's own C–O bonds has broken (C156–O206), which takes up to two electrons. A level that breaks it may be the stack's own, and not the defect's.", "HSE06": 2.06, "HISS": 2.11, "r²SCAN": 2.17}], "agreement": {"margin": 0.05, "all methods": {"on_each_member's_sign": {"agree": 4, "disagree": 0}, "on_each_pair's_order": {"agree": 6, "disagree": 0}}, "HISS against HSE06": {"on_each_member's_sign": {"agree": 4, "disagree": 0}, "on_each_pair's_order": {"agree": 6, "disagree": 0}, "mean_difference": 0.175, "mean_absolute_difference_as_percent_of_the_mean_size": 3.3, "mean_absolute_difference_in_changes_between_members_as_percent_of_their_mean_size": 4.2}, "r²SCAN against HSE06": {"on_each_member's_sign": {"agree": 4, "disagree": 0}, "on_each_pair's_order": {"agree": 6, "disagree": 0}, "mean_difference": 0.223, "mean_absolute_difference_as_percent_of_the_mean_size": 4.2, "mean_absolute_difference_in_changes_between_members_as_percent_of_their_mean_size": 6.0}}}, {"quantity": "the energy that passivation takes up, in eV, with atoms exchanged with their elements and the Fermi level at mid-gap in 4H-SiC", "methods_and_checks": ["Plane-wave PAW DFT, with waves that fade out about a cutoff of 510 eV and end at 561, the one k-point (¼, ¼, ¼) and 0.01 eV of Gaussian smearing. The meta-GGA r²SCAN and the screened hybrid HSE06 each relaxed all the atoms, at a fixed lattice. The learned potential PET-MAD proposed the forms. Each defect is in its lowest held charge, and a group such as OH is whole unless a note says otherwise. A layer's band edges are calculated apart, in the same functional on a k-mesh, and lined up by the potential at its inner atoms. They are the bulk material's, and lack a thin layer's confinement, though a monolayer's are those of the lone sheet. A crystal's have r²SCAN's shift from spin–orbit coupling, which nothing else has, and a glass's lie in the tails of its bands. Against 10 measured activation energies of H₂'s reaction with dangling bonds and of the H's loss, with zero-point terms, HSE06 was 0.35 eV off on average (16% of their size). That missed our marks, but beat predicting no change between like cases. The others' mean misses were: HISS 0.36 eV (17%), r²SCAN 0.39 eV (18%). At the Si and Ge of a channel, its barriers counted from H₂ in the gas were on average 0.33 eV too low (21%), and its energies to free an H atom 0.48 eV too high (18%). Some of the measured barriers count from H₂ dissolved in the oxide, which could move that first error by 0.1 eV (6%) either way. Those are all in Si, SiGe, SiC or SiO₂, and no other material's, passivant's or step's energy was checked. r²SCAN's anharmonic X–H stretches were on average 2.6% from 12 measured ones, some of them on free surfaces. That failed our check, as it did no better between like cases than predicting no change. Against 10 measured levels of dangling bonds at Si and SiC under SiO₂, HSE06 was 0.58 eV off on average (28% of the gap). That failed our check, as it did no better between like cases than predicting no change. On Si its +1/0 levels were on average 0.31 eV too low (28%), and its 0/−1 levels 0.13 eV too high (12%). On SiC those of a C adatom over a second-layer C, which may not be the measured centre, were 2.01 eV too high (62%). On the hollow site, which was tried afterwards, its +1/0 level was 0.43 eV too low (13%), and its 0/−1 level 0.92 eV too high (28%). Against 46 measured levels of main-group defects in bulk crystals, placed in the middle of such stacks' channels, HSE06 gave a value for 43, and was 0.13 eV off on average (7% of the gap). That missed our marks, but beat predicting no change between like cases. Against 24 measured levels of transition metals placed likewise, HSE06 was 0.18 eV off on average (13% of the gap). That passed our check. Against 9 measured levels in insulators, which are less surely assigned, HSE06 gave a value for 7, and was 0.54 eV off on average (8% of the insulator's calculated gap), mostly too low. That missed our marks, but beat predicting no change between like cases. Against 36 measured valence offsets at insulators, HSE06 was 0.73 eV off on average (36% of their size), mostly too low. That missed our marks, but beat predicting no change between like cases. HSE06's isotropic hyperfine couplings were a median of 22% from 9 measured ones. That missed our marks, but beat predicting no change between like cases."], "members": [{"member": "2 F", "note": "With the passivant: In HSE06 these atoms have left their sites in the clean stack, by up to 1.9 Å: in charge +1, Si181. The energies and levels of such a charge include that rearrangement. With the passivant: In HSE06's charge +1 the defect's rebonding has left C150 short of a bond, about 3 Å away and 0.9 Å into the 4H-SiC from interface 1, 4H-SiC(11-20) under SiO₂. In charge +1 an unpaired electron is centred there. A carrier on such an atom counts as staying at the defect, but the place given and the model of the images don't follow it there. ", "HSE06": -7.39, "HISS": -7.94, "r²SCAN": -7.74}, {"member": "2 H", "note": "In HSE06's charge +4 the passivant has left the vacancy's neighbours, and bonds only to O236 and O197. That charge's energies and levels are those of the open vacancy with the passivant beside it. In HSE06's charge +1 the passivant has left the defect's own atoms, and bonds to C156 and O206. In HSE06's charge 0 the passivant has left the defect's own atoms, and bonds to C156 and O206. With the passivant: In r²SCAN charge +2 lies 3.44 eV lower, by its relaxation alone, once the defect has moved to a site nearby, which isn't counted here. With the passivant: In HSE06's charge +1 a neighbouring O has moved into the vacant site and left its own, which makes another defect. So a level between such a charge and another joins two different defects.", "HSE06": -1.28, "HISS": -1.37, "r²SCAN": -1.33}, {"member": "F", "note": "At mid-gap HSE06 has the charge 0 when bare, and +1 with the passivant.", "HSE06": -3.84, "HISS": -4.24, "r²SCAN": -3.85}, {"member": "H", "note": "At mid-gap HSE06 has the charge 0 when bare, and +1 with the passivant. In HSE06's charge +3 the passivant has left the vacancy's neighbours, and bonds only to O197. That charge's energies and levels are those of the open vacancy with the passivant beside it. In HSE06's charge +2 the passivant has left the vacancy's neighbours, and bonds only to O197. That charge's energies and levels are those of the open vacancy with the passivant beside it. In HSE06's charge +1 the passivant has left the vacancy's neighbours, and bonds only to O206. That charge's energies and levels are those of the open vacancy with the passivant beside it. In HSE06's charge 0 the passivant has left the vacancy's neighbours, and bonds only to O206. That charge's energies and levels are those of the open vacancy with the passivant beside it. In HSE06's charge −1 the passivant has left the vacancy's neighbours, and bonds only to O206. That charge's energies and levels are those of the open vacancy with the passivant beside it. With the passivant: In charge +1 the atoms ended in different forms in HSE06 and r²SCAN, so part of their difference is one of structure. With the passivant: In HSE06's charge 0 and −1 one of the interface's own C–O bonds has broken (C156–O206), which takes up to two electrons. A level that breaks it may be the stack's own, and not the defect's.", "HSE06": 0.2, "HISS": 0.15, "r²SCAN": 0.16}], "agreement": {"margin": 0.05, "all methods": {"on_each_member's_sign": {"agree": 4, "disagree": 0}, "on_each_pair's_order": {"agree": 6, "disagree": 0}}, "HISS against HSE06": {"on_each_member's_sign": {"agree": 4, "disagree": 0}, "on_each_pair's_order": {"agree": 6, "disagree": 0}, "mean_difference": -0.273, "mean_absolute_difference_as_percent_of_the_mean_size": 8.6, "mean_absolute_difference_in_changes_between_members_as_percent_of_their_mean_size": 7.1}, "r²SCAN against HSE06": {"on_each_member's_sign": {"agree": 4, "disagree": 0}, "on_each_pair's_order": {"agree": 6, "disagree": 0}, "mean_difference": -0.113, "mean_absolute_difference_as_percent_of_the_mean_size": 3.5, "mean_absolute_difference_in_changes_between_members_as_percent_of_their_mean_size": 4.1}}}, {"quantity": "the level +1/0 with the passivant, in eV over the valence edge of 4H-SiC", "methods_and_checks": ["Plane-wave PAW DFT, with waves that fade out about a cutoff of 510 eV and end at 561, the one k-point (¼, ¼, ¼) and 0.01 eV of Gaussian smearing. The meta-GGA r²SCAN and the screened hybrid HSE06 each relaxed all the atoms, at a fixed lattice. The learned potential PET-MAD proposed the forms. Each defect is in its lowest held charge, and a group such as OH is whole unless a note says otherwise. A layer's band edges are calculated apart, in the same functional on a k-mesh, and lined up by the potential at its inner atoms. They are the bulk material's, and lack a thin layer's confinement, though a monolayer's are those of the lone sheet. A crystal's have r²SCAN's shift from spin–orbit coupling, which nothing else has, and a glass's lie in the tails of its bands. Against 10 measured activation energies of H₂'s reaction with dangling bonds and of the H's loss, with zero-point terms, HSE06 was 0.35 eV off on average (16% of their size). That missed our marks, but beat predicting no change between like cases. The others' mean misses were: HISS 0.36 eV (17%), r²SCAN 0.39 eV (18%). At the Si and Ge of a channel, its barriers counted from H₂ in the gas were on average 0.33 eV too low (21%), and its energies to free an H atom 0.48 eV too high (18%). Some of the measured barriers count from H₂ dissolved in the oxide, which could move that first error by 0.1 eV (6%) either way. Those are all in Si, SiGe, SiC or SiO₂, and no other material's, passivant's or step's energy was checked. r²SCAN's anharmonic X–H stretches were on average 2.6% from 12 measured ones, some of them on free surfaces. That failed our check, as it did no better between like cases than predicting no change. Against 10 measured levels of dangling bonds at Si and SiC under SiO₂, HSE06 was 0.58 eV off on average (28% of the gap). That failed our check, as it did no better between like cases than predicting no change. On Si its +1/0 levels were on average 0.31 eV too low (28%), and its 0/−1 levels 0.13 eV too high (12%). On SiC those of a C adatom over a second-layer C, which may not be the measured centre, were 2.01 eV too high (62%). On the hollow site, which was tried afterwards, its +1/0 level was 0.43 eV too low (13%), and its 0/−1 level 0.92 eV too high (28%). Against 46 measured levels of main-group defects in bulk crystals, placed in the middle of such stacks' channels, HSE06 gave a value for 43, and was 0.13 eV off on average (7% of the gap). That missed our marks, but beat predicting no change between like cases. Against 24 measured levels of transition metals placed likewise, HSE06 was 0.18 eV off on average (13% of the gap). That passed our check. Against 9 measured levels in insulators, which are less surely assigned, HSE06 gave a value for 7, and was 0.54 eV off on average (8% of the insulator's calculated gap), mostly too low. That missed our marks, but beat predicting no change between like cases. Against 36 measured valence offsets at insulators, HSE06 was 0.73 eV off on average (36% of their size), mostly too low. That missed our marks, but beat predicting no change between like cases. HSE06's isotropic hyperfine couplings were a median of 22% from 9 measured ones. That missed our marks, but beat predicting no change between like cases."], "members": [{"member": "2 F", "note": "With the passivant: In HSE06 these atoms have left their sites in the clean stack, by up to 1.9 Å: in charge +1, Si181. The energies and levels of such a charge include that rearrangement. With the passivant: In HSE06's charge +1 the defect's rebonding has left C150 short of a bond, about 3 Å away and 0.9 Å into the 4H-SiC from interface 1, 4H-SiC(11-20) under SiO₂. In charge +1 an unpaired electron is centred there. A carrier on such an atom counts as staying at the defect, but the place given and the model of the images don't follow it there. ", "HSE06": -0.76, "HISS": -0.38, "TASK": -1.16, "r²SCAN": -1.09}, {"member": "2 H", "note": "In HSE06's charge +4 the passivant has left the vacancy's neighbours, and bonds only to O236 and O197. That charge's energies and levels are those of the open vacancy with the passivant beside it. In HSE06's charge +1 the passivant has left the defect's own atoms, and bonds to C156 and O206. In HSE06's charge 0 the passivant has left the defect's own atoms, and bonds to C156 and O206. With the passivant: In r²SCAN charge +2 lies 3.44 eV lower, by its relaxation alone, once the defect has moved to a site nearby, which isn't counted here. With the passivant: In HSE06's charge +1 a neighbouring O has moved into the vacant site and left its own, which makes another defect. So a level between such a charge and another joins two different defects.", "HSE06": 1.2, "HISS": 1.51, "TASK": 0.89, "r²SCAN": 0.83}, {"member": "F", "note": "In HSE06 these two charges are never the lowest together.", "HSE06": 2.9, "HISS": 3.33, "TASK": 2.66, "r²SCAN": 2.41}, {"member": "H", "note": "In HSE06 these two charges are never the lowest together. In HSE06's charge +3 the passivant has left the vacancy's neighbours, and bonds only to O197. That charge's energies and levels are those of the open vacancy with the passivant beside it. In HSE06's charge +2 the passivant has left the vacancy's neighbours, and bonds only to O197. That charge's energies and levels are those of the open vacancy with the passivant beside it. In HSE06's charge +1 the passivant has left the vacancy's neighbours, and bonds only to O206. That charge's energies and levels are those of the open vacancy with the passivant beside it. In HSE06's charge 0 the passivant has left the vacancy's neighbours, and bonds only to O206. That charge's energies and levels are those of the open vacancy with the passivant beside it. In HSE06's charge −1 the passivant has left the vacancy's neighbours, and bonds only to O206. That charge's energies and levels are those of the open vacancy with the passivant beside it. With the passivant: In charge +1 the atoms ended in different forms in HSE06 and r²SCAN, so part of their difference is one of structure. With the passivant: In HSE06's charge 0 and −1 one of the interface's own C–O bonds has broken (C156–O206), which takes up to two electrons. A level that breaks it may be the stack's own, and not the defect's.", "HSE06": 1.72, "HISS": 1.98, "TASK": 0.78, "r²SCAN": 1.09}], "agreement": {"margin": 0.05, "HISS against HSE06": {"on_each_member's_sign": {"agree": 4, "disagree": 0}, "on_each_pair's_order": {"agree": 6, "disagree": 0}, "mean_difference": 0.345, "mean_absolute_difference_as_percent_of_the_mean_size": 21.0, "mean_absolute_difference_in_changes_between_members_as_percent_of_their_mean_size": 5.0}, "TASK against HSE06": {"on_each_member's_sign": {"agree": 4, "disagree": 0}, "on_each_pair's_order": {"agree": 5, "disagree": 1}, "mean_difference": -0.472, "mean_absolute_difference_as_percent_of_the_mean_size": 28.7, "mean_absolute_difference_in_changes_between_members_as_percent_of_their_mean_size": 19.0}, "r²SCAN against HSE06": {"on_each_member's_sign": {"agree": 4, "disagree": 0}, "on_each_pair's_order": {"agree": 6, "disagree": 0}, "mean_difference": -0.455, "mean_absolute_difference_as_percent_of_the_mean_size": 27.7, "mean_absolute_difference_in_changes_between_members_as_percent_of_their_mean_size": 8.9}}}, {"quantity": "the level +2/+1 with the passivant, in eV over the valence edge of 4H-SiC", "methods_and_checks": ["Plane-wave PAW DFT, with waves that fade out about a cutoff of 510 eV and end at 561, the one k-point (¼, ¼, ¼) and 0.01 eV of Gaussian smearing. The meta-GGA r²SCAN and the screened hybrid HSE06 each relaxed all the atoms, at a fixed lattice. The learned potential PET-MAD proposed the forms. Each defect is in its lowest held charge, and a group such as OH is whole unless a note says otherwise. A layer's band edges are calculated apart, in the same functional on a k-mesh, and lined up by the potential at its inner atoms. They are the bulk material's, and lack a thin layer's confinement, though a monolayer's are those of the lone sheet. A crystal's have r²SCAN's shift from spin–orbit coupling, which nothing else has, and a glass's lie in the tails of its bands. Against 10 measured activation energies of H₂'s reaction with dangling bonds and of the H's loss, with zero-point terms, HSE06 was 0.35 eV off on average (16% of their size). That missed our marks, but beat predicting no change between like cases. The others' mean misses were: HISS 0.36 eV (17%), r²SCAN 0.39 eV (18%). At the Si and Ge of a channel, its barriers counted from H₂ in the gas were on average 0.33 eV too low (21%), and its energies to free an H atom 0.48 eV too high (18%). Some of the measured barriers count from H₂ dissolved in the oxide, which could move that first error by 0.1 eV (6%) either way. Those are all in Si, SiGe, SiC or SiO₂, and no other material's, passivant's or step's energy was checked. r²SCAN's anharmonic X–H stretches were on average 2.6% from 12 measured ones, some of them on free surfaces. That failed our check, as it did no better between like cases than predicting no change. Against 10 measured levels of dangling bonds at Si and SiC under SiO₂, HSE06 was 0.58 eV off on average (28% of the gap). That failed our check, as it did no better between like cases than predicting no change. On Si its +1/0 levels were on average 0.31 eV too low (28%), and its 0/−1 levels 0.13 eV too high (12%). On SiC those of a C adatom over a second-layer C, which may not be the measured centre, were 2.01 eV too high (62%). On the hollow site, which was tried afterwards, its +1/0 level was 0.43 eV too low (13%), and its 0/−1 level 0.92 eV too high (28%). Against 46 measured levels of main-group defects in bulk crystals, placed in the middle of such stacks' channels, HSE06 gave a value for 43, and was 0.13 eV off on average (7% of the gap). That missed our marks, but beat predicting no change between like cases. Against 24 measured levels of transition metals placed likewise, HSE06 was 0.18 eV off on average (13% of the gap). That passed our check. Against 9 measured levels in insulators, which are less surely assigned, HSE06 gave a value for 7, and was 0.54 eV off on average (8% of the insulator's calculated gap), mostly too low. That missed our marks, but beat predicting no change between like cases. Against 36 measured valence offsets at insulators, HSE06 was 0.73 eV off on average (36% of their size), mostly too low. That missed our marks, but beat predicting no change between like cases. HSE06's isotropic hyperfine couplings were a median of 22% from 9 measured ones. That missed our marks, but beat predicting no change between like cases."], "members": [{"member": "2 H", "note": "In HSE06's charge +4 the passivant has left the vacancy's neighbours, and bonds only to O236 and O197. That charge's energies and levels are those of the open vacancy with the passivant beside it. In HSE06's charge +1 the passivant has left the defect's own atoms, and bonds to C156 and O206. In HSE06's charge 0 the passivant has left the defect's own atoms, and bonds to C156 and O206. With the passivant: In r²SCAN charge +2 lies 3.44 eV lower, by its relaxation alone, once the defect has moved to a site nearby, which isn't counted here. With the passivant: In HSE06's charge +1 a neighbouring O has moved into the vacant site and left its own, which makes another defect. So a level between such a charge and another joins two different defects.", "HSE06": -0.56, "HISS": -0.31, "TASK": -1.26, "r²SCAN": -1.08}, {"member": "H", "note": "In HSE06 these two charges are never the lowest together. In HSE06's charge +3 the passivant has left the vacancy's neighbours, and bonds only to O197. That charge's energies and levels are those of the open vacancy with the passivant beside it. In HSE06's charge +2 the passivant has left the vacancy's neighbours, and bonds only to O197. That charge's energies and levels are those of the open vacancy with the passivant beside it. In HSE06's charge +1 the passivant has left the vacancy's neighbours, and bonds only to O206. That charge's energies and levels are those of the open vacancy with the passivant beside it. In HSE06's charge 0 the passivant has left the vacancy's neighbours, and bonds only to O206. That charge's energies and levels are those of the open vacancy with the passivant beside it. In HSE06's charge −1 the passivant has left the vacancy's neighbours, and bonds only to O206. That charge's energies and levels are those of the open vacancy with the passivant beside it. With the passivant: In charge +1 the atoms ended in different forms in HSE06 and r²SCAN, so part of their difference is one of structure. With the passivant: In HSE06's charge 0 and −1 one of the interface's own C–O bonds has broken (C156–O206), which takes up to two electrons. A level that breaks it may be the stack's own, and not the defect's.", "HSE06": -0.77, "HISS": -0.63, "TASK": -0.98}], "agreement": {"margin": 0.05, "HISS against HSE06": {"on_each_member's_sign": {"agree": 2, "disagree": 0}, "on_each_pair's_order": {"agree": 1, "disagree": 0}, "mean_difference": 0.195, "mean_absolute_difference_as_percent_of_the_mean_size": 29.3, "mean_absolute_difference_in_changes_between_members_as_percent_of_their_mean_size": 52.4}, "TASK against HSE06": {"on_each_member's_sign": {"agree": 2, "disagree": 0}, "on_each_pair's_order": {"agree": 0, "disagree": 1}, "mean_difference": -0.455, "mean_absolute_difference_as_percent_of_the_mean_size": 68.4, "mean_absolute_difference_in_changes_between_members_as_percent_of_their_mean_size": 233.3}}}, {"quantity": "the level 0/−1 with the passivant, in eV over the valence edge of 4H-SiC", "methods_and_checks": ["Plane-wave PAW DFT, with waves that fade out about a cutoff of 510 eV and end at 561, the one k-point (¼, ¼, ¼) and 0.01 eV of Gaussian smearing. The meta-GGA r²SCAN and the screened hybrid HSE06 each relaxed all the atoms, at a fixed lattice. The learned potential PET-MAD proposed the forms. Each defect is in its lowest held charge, and a group such as OH is whole unless a note says otherwise. A layer's band edges are calculated apart, in the same functional on a k-mesh, and lined up by the potential at its inner atoms. They are the bulk material's, and lack a thin layer's confinement, though a monolayer's are those of the lone sheet. A crystal's have r²SCAN's shift from spin–orbit coupling, which nothing else has, and a glass's lie in the tails of its bands. Against 10 measured activation energies of H₂'s reaction with dangling bonds and of the H's loss, with zero-point terms, HSE06 was 0.35 eV off on average (16% of their size). That missed our marks, but beat predicting no change between like cases. The others' mean misses were: HISS 0.36 eV (17%), r²SCAN 0.39 eV (18%). At the Si and Ge of a channel, its barriers counted from H₂ in the gas were on average 0.33 eV too low (21%), and its energies to free an H atom 0.48 eV too high (18%). Some of the measured barriers count from H₂ dissolved in the oxide, which could move that first error by 0.1 eV (6%) either way. Those are all in Si, SiGe, SiC or SiO₂, and no other material's, passivant's or step's energy was checked. r²SCAN's anharmonic X–H stretches were on average 2.6% from 12 measured ones, some of them on free surfaces. That failed our check, as it did no better between like cases than predicting no change. Against 10 measured levels of dangling bonds at Si and SiC under SiO₂, HSE06 was 0.58 eV off on average (28% of the gap). That failed our check, as it did no better between like cases than predicting no change. On Si its +1/0 levels were on average 0.31 eV too low (28%), and its 0/−1 levels 0.13 eV too high (12%). On SiC those of a C adatom over a second-layer C, which may not be the measured centre, were 2.01 eV too high (62%). On the hollow site, which was tried afterwards, its +1/0 level was 0.43 eV too low (13%), and its 0/−1 level 0.92 eV too high (28%). Against 46 measured levels of main-group defects in bulk crystals, placed in the middle of such stacks' channels, HSE06 gave a value for 43, and was 0.13 eV off on average (7% of the gap). That missed our marks, but beat predicting no change between like cases. Against 24 measured levels of transition metals placed likewise, HSE06 was 0.18 eV off on average (13% of the gap). That passed our check. Against 9 measured levels in insulators, which are less surely assigned, HSE06 gave a value for 7, and was 0.54 eV off on average (8% of the insulator's calculated gap), mostly too low. That missed our marks, but beat predicting no change between like cases. Against 36 measured valence offsets at insulators, HSE06 was 0.73 eV off on average (36% of their size), mostly too low. That missed our marks, but beat predicting no change between like cases. HSE06's isotropic hyperfine couplings were a median of 22% from 9 measured ones. That missed our marks, but beat predicting no change between like cases."], "members": [{"member": "2 H", "note": "In HSE06 these two charges are never the lowest together. In HSE06's charge +4 the passivant has left the vacancy's neighbours, and bonds only to O236 and O197. That charge's energies and levels are those of the open vacancy with the passivant beside it. In HSE06's charge +1 the passivant has left the defect's own atoms, and bonds to C156 and O206. In HSE06's charge 0 the passivant has left the defect's own atoms, and bonds to C156 and O206. With the passivant: In r²SCAN charge +2 lies 3.44 eV lower, by its relaxation alone, once the defect has moved to a site nearby, which isn't counted here. With the passivant: In HSE06's charge +1 a neighbouring O has moved into the vacant site and left its own, which makes another defect. So a level between such a charge and another joins two different defects.", "HSE06": 4.26, "HISS": 4.64, "TASK": 3.85, "r²SCAN": 3.69}, {"member": "F", "note": "In HSE06 these two charges are never the lowest together.", "HSE06": 1.9, "HISS": 2.21, "TASK": 1.54, "r²SCAN": 1.44}, {"member": "H", "note": "In HSE06 these two charges are never the lowest together. In HSE06's charge +3 the passivant has left the vacancy's neighbours, and bonds only to O197. That charge's energies and levels are those of the open vacancy with the passivant beside it. In HSE06's charge +2 the passivant has left the vacancy's neighbours, and bonds only to O197. That charge's energies and levels are those of the open vacancy with the passivant beside it. In HSE06's charge +1 the passivant has left the vacancy's neighbours, and bonds only to O206. That charge's energies and levels are those of the open vacancy with the passivant beside it. In HSE06's charge 0 the passivant has left the vacancy's neighbours, and bonds only to O206. That charge's energies and levels are those of the open vacancy with the passivant beside it. In HSE06's charge −1 the passivant has left the vacancy's neighbours, and bonds only to O206. That charge's energies and levels are those of the open vacancy with the passivant beside it. With the passivant: In charge +1 the atoms ended in different forms in HSE06 and r²SCAN, so part of their difference is one of structure. With the passivant: In HSE06's charge 0 and −1 one of the interface's own C–O bonds has broken (C156–O206), which takes up to two electrons. A level that breaks it may be the stack's own, and not the defect's.", "HSE06": 1.66, "HISS": 2.1, "TASK": 1.3, "r²SCAN": 1.3}], "agreement": {"margin": 0.05, "HISS against HSE06": {"on_each_member's_sign": {"agree": 3, "disagree": 0}, "on_each_pair's_order": {"agree": 3, "disagree": 0}, "mean_difference": 0.377, "mean_absolute_difference_as_percent_of_the_mean_size": 14.5, "mean_absolute_difference_in_changes_between_members_as_percent_of_their_mean_size": 5.0}, "TASK against HSE06": {"on_each_member's_sign": {"agree": 3, "disagree": 0}, "on_each_pair's_order": {"agree": 3, "disagree": 0}, "mean_difference": -0.377, "mean_absolute_difference_as_percent_of_the_mean_size": 14.5, "mean_absolute_difference_in_changes_between_members_as_percent_of_their_mean_size": 1.9}, "r²SCAN against HSE06": {"on_each_member's_sign": {"agree": 3, "disagree": 0}, "on_each_pair's_order": {"agree": 3, "disagree": 0}, "mean_difference": -0.463, "mean_absolute_difference_as_percent_of_the_mean_size": 17.8, "mean_absolute_difference_in_changes_between_members_as_percent_of_their_mean_size": 8.1}}}, {"quantity": "the level +1/−1 with the passivant, in eV over the valence edge of 4H-SiC", "methods_and_checks": ["Plane-wave PAW DFT, with waves that fade out about a cutoff of 510 eV and end at 561, the one k-point (¼, ¼, ¼) and 0.01 eV of Gaussian smearing. The meta-GGA r²SCAN and the screened hybrid HSE06 each relaxed all the atoms, at a fixed lattice. The learned potential PET-MAD proposed the forms. Each defect is in its lowest held charge, and a group such as OH is whole unless a note says otherwise. A layer's band edges are calculated apart, in the same functional on a k-mesh, and lined up by the potential at its inner atoms. They are the bulk material's, and lack a thin layer's confinement, though a monolayer's are those of the lone sheet. A crystal's have r²SCAN's shift from spin–orbit coupling, which nothing else has, and a glass's lie in the tails of its bands. Against 10 measured activation energies of H₂'s reaction with dangling bonds and of the H's loss, with zero-point terms, HSE06 was 0.35 eV off on average (16% of their size). That missed our marks, but beat predicting no change between like cases. The others' mean misses were: HISS 0.36 eV (17%), r²SCAN 0.39 eV (18%). At the Si and Ge of a channel, its barriers counted from H₂ in the gas were on average 0.33 eV too low (21%), and its energies to free an H atom 0.48 eV too high (18%). Some of the measured barriers count from H₂ dissolved in the oxide, which could move that first error by 0.1 eV (6%) either way. Those are all in Si, SiGe, SiC or SiO₂, and no other material's, passivant's or step's energy was checked. r²SCAN's anharmonic X–H stretches were on average 2.6% from 12 measured ones, some of them on free surfaces. That failed our check, as it did no better between like cases than predicting no change. Against 10 measured levels of dangling bonds at Si and SiC under SiO₂, HSE06 was 0.58 eV off on average (28% of the gap). That failed our check, as it did no better between like cases than predicting no change. On Si its +1/0 levels were on average 0.31 eV too low (28%), and its 0/−1 levels 0.13 eV too high (12%). On SiC those of a C adatom over a second-layer C, which may not be the measured centre, were 2.01 eV too high (62%). On the hollow site, which was tried afterwards, its +1/0 level was 0.43 eV too low (13%), and its 0/−1 level 0.92 eV too high (28%). Against 46 measured levels of main-group defects in bulk crystals, placed in the middle of such stacks' channels, HSE06 gave a value for 43, and was 0.13 eV off on average (7% of the gap). That missed our marks, but beat predicting no change between like cases. Against 24 measured levels of transition metals placed likewise, HSE06 was 0.18 eV off on average (13% of the gap). That passed our check. Against 9 measured levels in insulators, which are less surely assigned, HSE06 gave a value for 7, and was 0.54 eV off on average (8% of the insulator's calculated gap), mostly too low. That missed our marks, but beat predicting no change between like cases. Against 36 measured valence offsets at insulators, HSE06 was 0.73 eV off on average (36% of their size), mostly too low. That missed our marks, but beat predicting no change between like cases. HSE06's isotropic hyperfine couplings were a median of 22% from 9 measured ones. That missed our marks, but beat predicting no change between like cases."], "members": [{"member": "F", "HSE06": 2.4, "HISS": 2.77, "TASK": 2.1, "r²SCAN": 1.93}, {"member": "H", "note": "In HSE06's charge +3 the passivant has left the vacancy's neighbours, and bonds only to O197. That charge's energies and levels are those of the open vacancy with the passivant beside it. In HSE06's charge +2 the passivant has left the vacancy's neighbours, and bonds only to O197. That charge's energies and levels are those of the open vacancy with the passivant beside it. In HSE06's charge +1 the passivant has left the vacancy's neighbours, and bonds only to O206. That charge's energies and levels are those of the open vacancy with the passivant beside it. In HSE06's charge 0 the passivant has left the vacancy's neighbours, and bonds only to O206. That charge's energies and levels are those of the open vacancy with the passivant beside it. In HSE06's charge −1 the passivant has left the vacancy's neighbours, and bonds only to O206. That charge's energies and levels are those of the open vacancy with the passivant beside it. With the passivant: In charge +1 the atoms ended in different forms in HSE06 and r²SCAN, so part of their difference is one of structure. With the passivant: In HSE06's charge 0 and −1 one of the interface's own C–O bonds has broken (C156–O206), which takes up to two electrons. A level that breaks it may be the stack's own, and not the defect's.", "HSE06": 1.69, "HISS": 2.04, "TASK": 1.04, "r²SCAN": 1.2}], "agreement": {"margin": 0.05, "HISS against HSE06": {"on_each_member's_sign": {"agree": 2, "disagree": 0}, "on_each_pair's_order": {"agree": 1, "disagree": 0}, "mean_difference": 0.36, "mean_absolute_difference_as_percent_of_the_mean_size": 17.6, "mean_absolute_difference_in_changes_between_members_as_percent_of_their_mean_size": 2.8}, "TASK against HSE06": {"on_each_member's_sign": {"agree": 2, "disagree": 0}, "on_each_pair's_order": {"agree": 1, "disagree": 0}, "mean_difference": -0.475, "mean_absolute_difference_as_percent_of_the_mean_size": 23.2, "mean_absolute_difference_in_changes_between_members_as_percent_of_their_mean_size": 49.3}, "r²SCAN against HSE06": {"on_each_member's_sign": {"agree": 2, "disagree": 0}, "on_each_pair's_order": {"agree": 1, "disagree": 0}, "mean_difference": -0.48, "mean_absolute_difference_as_percent_of_the_mean_size": 23.5, "mean_absolute_difference_in_changes_between_members_as_percent_of_their_mean_size": 2.8}}}]}